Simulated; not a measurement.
{"formula": "ScPt6Sb", "space_group": "P4/mmm", "property": "band gap", "method": {"name": "HSE06, without phonons or spin–orbit coupling, but for the values that name the coupling", "program": "dft", "known_error": "In our tests HSE06 closed several narrow gaps, of up to 0.3 eV, and an optical one of 0.75 eV. A zero can also be false where the real crystal has a lower symmetry."}, "values": {"band_gap_eV": 0.0, "band_gap_with_spin_orbit_eV": 0.0}, "structure": {"cell": {"a": 3.999, "c": 8.092}, "sites": [["Sc", "1a", 0, 0, 0], ["Pt", "1c", 0.5, 0.5, 0], ["Pt", "1d", 0.5, 0.5, 0.5], ["Pt", "4i", 0, 0.5, 0.2449], ["Sb", "1b", 0, 0, 0.5]], "relaxed_in": "r²SCAN", "starting_structure": "a calculated one from the Alexandria database"}, "ground_state": {"method": "r²SCAN", "program": "dft", "energy_above_hull_meV_per_atom": 60, "band_gap_eV": 0.0, "band_gap_with_spin_orbit_eV": 0.0, "magnetic_order": "none"}, "notes_on_the_results": {"notes": ["When HSE06 is made self-consistent with spin–orbit coupling, there is still no gap."]}, "run_times": {"this_property": ["HSE06 single point with band energies (8 atoms, 128 k-points, bands at 3 k-points): 17 s on 16 vCPUs (AMD EPYC).", "r²SCAN+SOC single point with band energies (8 atoms, 196 k-points, with a search for the band edges over many further k-points): 12 s on 16 vCPUs (AMD EPYC).", "HSE06+SOC single point (8 atoms, 128 k-points): 2.7 min on 16 vCPUs (AMD EPYC).", "Together these used 51 vCPU-minutes."]}}